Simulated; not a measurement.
{"formula": "MgGa2SiAs4", "space_group": "I-42m", "property": "point defect", "of": {"defect": "As vacancy"}, "method": {"name": "HSE06 supercell at one k-point, with the atoms held where r²SCAN left them after a search in PBEsol, and corrected for its size", "program": "VASP 6.6.1, with our DFT code for the band gap and the permittivities, and pydefect 0.10.1 for the correction", "known_error": "Seven anion vacancies' levels were 0.5 eV from measured ones on average."}, "notes": ["Only the nearest neighbours are listed, so longer bonds may be left out.", "The remaining notes are on the crystal's structure and ground state.", "The gap in r²SCAN is typically 20 to 30% too narrow, by our tests."], "caution": "Some of these results are doubtful; see the notes after them.", "values": {"host_band_gap_eV": 1.55, "stable_charges": [3, 1, -1], "further_charges_may_be_stable": true, "transition_levels": [{"charges": "+3/+1", "above_valence_band_eV": 0.02, "below_conduction_band_eV": 1.53}, {"charges": "+1/-1", "above_valence_band_eV": 1.01, "below_conduction_band_eV": 0.54}]}, "structure": {"cell": {"a": 5.769, "c": 11.111}, "sites": [["Mg", "2a", 0, 0, 0], ["Ga", "4d", 0, 0.5, 0.25], ["Si", "2b", 0, 0, 0.5], ["As", "8i", 0.2341, 0.2341, 0.3751]], "relaxed_in": "r²SCAN", "starting_structure": "a calculated one from the Alexandria database"}, "ground_state": {"method": "r²SCAN", "program": "our DFT code", "energy_above_hull_meV_per_atom": 14, "magnetic_order": "none"}, "notes_on_the_results": {"notes": ["Charges from +3 to −3 were calculated, in a supercell of 48 atoms whose images lie 10.7 Å apart. There, at one mean-value k-point, away from Γ, VASP relaxed 19 defect structures with PBEsol, and then, with r²SCAN, the best at each charge that the defect held. A relaxation stops, often at its first step in the second functional, once it is predicted to gain under 4 meV more in the first or 8 meV in the second, and that gain is counted. One that runs out of steps may have up to 50 meV left. The size correction (after Kumagai and Oba) uses a static permittivity of 12.5.", "VASP then ran HSE06 on seven of the defect's structures and on the perfect cell, with the atoms held. Those are the states that were stable in r²SCAN or might become so, and the hybrid hasn't tested any other charge. The valence-band top is the perfect cell's highest level, moved by r²SCAN's step from its k-point to the true top, and the gap of 1.6 eV is HSE06's by our DFT code.", "As the Fermi level rises through the gap, the defect's charge goes from +3 to +1, then −1. (+3/+1) lies 0.02 eV above the valence-band top and 1.53 eV below the conduction-band bottom. It takes more than one electron at once, but there the charge +2 lies 0.08 eV higher, so near that a negative U isn't shown. (+1/−1) lies 1.01 eV above the valence-band top and 0.54 eV below the conduction-band bottom. It takes more than one electron at once, but there the charge 0 lies 0.01 eV higher, so near that a negative U isn't shown.", "Counting from the valence-band top, the study from r²SCAN's energies, in the same gap, has (+1/0) at 0.85 eV; (0/−1) at 0.92 eV; (−1/−2) at 1.49 eV.", "At a charge of +3, its nearest Si (at first 2.36 Å away) moves about 0.55 Å outwards, its 2 nearest Ga (at first 2.47 Å away) move about 0.6 Å outwards, and its nearest Mg (at first 2.58 Å away) moves about 0.15 Å outwards. At a charge of +1, its nearest Si (at first 2.36 Å away) moves about 0.3 Å inwards, its 2 nearest Ga (at first 2.47 Å away) move about 0.5 Å outwards, and its nearest Mg (at first 2.58 Å away) moves about 0.6 Å inwards. At a charge of −1, one Mg atom nearby moves 1.0 Å towards the site, and then has 3 As at 2.75 to 3.00 Å, 1 Si at 2.85 Å and 1 Ga at 2.96 Å.", "That near the valence-band top, and at so high a charge, (+3/+1) may not lie in the gap at all, given the error of the correction for the cell's size. Not every starting structure settled in the search for a distortion that traps an electron at a charge of +3, so a lower state at a charge of +2 may have been missed."]}, "run_times": {"this_property": ["Our DFT code, r²SCAN single point (8 atoms, 75 k-points): 7 s on 4 vCPUs (AMD EPYC).", "Our DFT code, HSE06 single point with band energies (8 atoms, 75 k-points, bands at 2 k-points): 46 s on 16 vCPUs (AMD EPYC).", "Our DFT code, r²SCAN single point with band energies (8 atoms, 5×5×5 k-mesh, bands at 4 k-points): 8 s on 4 vCPUs (AMD EPYC).", "Our DFT code, r²SCAN DFPT Γ-point phonons, permittivity and Born charges with their ground state (8 atoms, 147 k-points, 8×8×8 k-mesh for the density and further k-points of its own for the field's response): 46 s on 16 vCPUs (AMD EPYC).", "pydefect, finite-size charge corrections, 28 runs: 1 to 4 s each on 4 vCPUs (AMD EPYC), summing to 65 s.", "Its runs, timed or not, include those on the perfect crystal, and the semilocal search for the defect's structures."]}}